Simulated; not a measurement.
{"series": "Core levels after adsorption of the compounds MMe3 on bare GaAs(110)", "what_changes": "the central atom M", "about": "These values are gathered from the members' own records, and the series may have further members that aren't given here. A pair of members is compared in the methods that have both. The methods disagree on it if two put it in opposite orders, each by more than any stated margin, and it's otherwise too close to tell if one is within that margin. Signs are counted likewise. A percentage is null where the mean size is within the margin. Agreement between methods doesn't show that they're right.", "quantities": [{"quantity": "shift of the named atom's line from the free molecule's, in eV", "methods_and_checks": ["Plane-wave PAW DFT in VASP 6.6.1, as the difference of total energies with and without a core hole, corrected on a surface for the hole's periodic images. Each functional takes the same structure, which r²SCAN+rVV10 in our DFT code relaxed, mostly from a learned potential's proposal. Each element's binding energies are tied to one measured line, so the functionals' agreement on their size shows little, and it's their changes between members that test them. The runs have a frozen core, and on our test molecules r²SCAN's 2p shifts of Al, Si, P and S were on average 6 to 7% larger than all-electron PySCF's, by up to 0.6 eV, and some metals' were off by as large a share or more. A small shift whose initial- and final-state parts nearly cancel can be off by a larger one. A member with unlike atoms of an element gives the sort that its note names. Unless the quantity names an element, that atom can be of another element from one member to the next, as the one that binds comes first. Outside metals each face has its own zero, its vacuum level, so a change of binding energy between faces includes that of their potentials, and spectra wouldn't show it as it stands. Members can differ in their site and coverage, and their own records have the known errors."], "members": [{"member": "AlMe3", "note": "2p3/2 of Al in AlMe3, bonded to 3 C, and to As of the surface; counted from free AlMe3's Al bonded to 3 C; its sort is unchecked against measurements", "r²SCAN": -1.17, "HSE06": -1.17, "PBEsol": -1.27}, {"member": "GaMe3", "note": "2p3/2 of Ga in GaMe3, bonded to 3 C, and to As of the surface; counted from free GaMe3's Ga bonded to 3 C; its sort is unchecked against measurements", "r²SCAN": -2.14, "HSE06": -2.17, "PBEsol": -2.16}], "agreement": {"margin": 0.1, "all methods": {"on_each_member's_sign": {"agree": 2, "disagree": 0}, "on_each_pair's_order": {"agree": 1, "disagree": 0}}, "HSE06 against r²SCAN": {"on_each_member's_sign": {"agree": 2, "disagree": 0}, "on_each_pair's_order": {"agree": 1, "disagree": 0}, "mean_difference": -0.015, "mean_absolute_difference_as_percent_of_the_mean_size": 0.9, "mean_absolute_difference_in_changes_between_members_as_percent_of_their_mean_size": 3.1}, "PBEsol against r²SCAN": {"on_each_member's_sign": {"agree": 2, "disagree": 0}, "on_each_pair's_order": {"agree": 1, "disagree": 0}, "mean_difference": -0.06, "mean_absolute_difference_as_percent_of_the_mean_size": 3.6, "mean_absolute_difference_in_changes_between_members_as_percent_of_their_mean_size": 8.2}}}, {"quantity": "C 1s binding energy from the clean face's vacuum level, in eV", "methods_and_checks": ["Plane-wave PAW DFT in VASP 6.6.1, as the difference of total energies with and without a core hole, corrected on a surface for the hole's periodic images. Each functional takes the same structure, which r²SCAN+rVV10 in our DFT code relaxed, mostly from a learned potential's proposal. Each element's binding energies are tied to one measured line, so the functionals' agreement on their size shows little, and it's their changes between members that test them. The runs have a frozen core, and on our test molecules r²SCAN's 2p shifts of Al, Si, P and S were on average 6 to 7% larger than all-electron PySCF's, by up to 0.6 eV, and some metals' were off by as large a share or more. A small shift whose initial- and final-state parts nearly cancel can be off by a larger one. A member with unlike atoms of an element gives the sort that its note names. Unless the quantity names an element, that atom can be of another element from one member to the next, as the one that binds comes first. Outside metals each face has its own zero, its vacuum level, so a change of binding energy between faces includes that of their potentials, and spectra wouldn't show it as it stands. Members can differ in their site and coverage, and their own records have the known errors."], "members": [{"member": "AlMe3", "note": "1s of C in AlMe3, bonded to 3 H and Al, and to Ga of the surface; its sort is unchecked against measurements", "r²SCAN": 288.95, "HSE06": 288.93, "PBEsol": 288.97}, {"member": "GaMe3", "note": "1s of C in GaMe3, bonded to 3 H and Ga; the mean of 1 at 288.16 and 2 at 288.13 in r²SCAN; its sort is unchecked against measurements", "r²SCAN": 288.14, "HSE06": 288.13, "PBEsol": 288.19}], "agreement": {"margin": 0.1, "all methods": {"on_each_member's_sign": {"agree": 2, "disagree": 0}, "on_each_pair's_order": {"agree": 1, "disagree": 0}}, "HSE06 against r²SCAN": {"on_each_member's_sign": {"agree": 2, "disagree": 0}, "on_each_pair's_order": {"agree": 1, "disagree": 0}, "mean_difference": -0.015, "mean_absolute_difference_as_percent_of_the_mean_size": 0.0, "mean_absolute_difference_in_changes_between_members_as_percent_of_their_mean_size": 1.2}, "PBEsol against r²SCAN": {"on_each_member's_sign": {"agree": 2, "disagree": 0}, "on_each_pair's_order": {"agree": 1, "disagree": 0}, "mean_difference": 0.035, "mean_absolute_difference_as_percent_of_the_mean_size": 0.0, "mean_absolute_difference_in_changes_between_members_as_percent_of_their_mean_size": 3.7}}}, {"quantity": "shift from the substrate's own line, of a surface atom that the species has changed, in eV", "methods_and_checks": ["Plane-wave PAW DFT in VASP 6.6.1, as the difference of total energies with and without a core hole, corrected on a surface for the hole's periodic images. Each functional takes the same structure, which r²SCAN+rVV10 in our DFT code relaxed, mostly from a learned potential's proposal. Each element's binding energies are tied to one measured line, so the functionals' agreement on their size shows little, and it's their changes between members that test them. The runs have a frozen core, and on our test molecules r²SCAN's 2p shifts of Al, Si, P and S were on average 6 to 7% larger than all-electron PySCF's, by up to 0.6 eV, and some metals' were off by as large a share or more. A small shift whose initial- and final-state parts nearly cancel can be off by a larger one. A member with unlike atoms of an element gives the sort that its note names. Unless the quantity names an element, that atom can be of another element from one member to the next, as the one that binds comes first. Outside metals each face has its own zero, its vacuum level, so a change of binding energy between faces includes that of their potentials, and spectra wouldn't show it as it stands. Members can differ in their site and coverage, and their own records have the known errors."], "members": [{"member": "AlMe3", "note": "2p3/2 of surface Ga bonded to 3 As, and to C of the species; its sort is unchecked against measurements", "r²SCAN": -0.36, "HSE06": -0.37, "PBEsol": -0.33}, {"member": "GaMe3", "note": "3d5/2 of surface As bonded to 3 Ga, and to Ga of the species; its sort is unchecked against measurements", "r²SCAN": 0.01, "HSE06": 0.01, "PBEsol": 0.01}], "agreement": {"margin": 0.1, "all methods": {"on_each_member's_sign": {"agree": 1, "disagree": 0, "too_close_to_tell": 1}, "on_each_pair's_order": {"agree": 1, "disagree": 0}}, "HSE06 against r²SCAN": {"on_each_member's_sign": {"agree": 1, "disagree": 0, "too_close_to_tell": 1}, "on_each_pair's_order": {"agree": 1, "disagree": 0}, "mean_difference": -0.005, "mean_absolute_difference_as_percent_of_the_mean_size": 2.7, "mean_absolute_difference_in_changes_between_members_as_percent_of_their_mean_size": 2.7}, "PBEsol against r²SCAN": {"on_each_member's_sign": {"agree": 1, "disagree": 0, "too_close_to_tell": 1}, "on_each_pair's_order": {"agree": 1, "disagree": 0}, "mean_difference": 0.015, "mean_absolute_difference_as_percent_of_the_mean_size": 8.1, "mean_absolute_difference_in_changes_between_members_as_percent_of_their_mean_size": 8.1}}}]}